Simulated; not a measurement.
{"formula": "Cs3HgCd2F9", "space_group": "P-3m1", "property": "band gap", "method": {"name": "HSE06, without phonons or spin–orbit coupling, but for the values that name the coupling", "program": "dft"}, "notes": ["HSE06's band edges were sought on its k-mesh, at points where the ground state's bands lie at or near their edges, and where its own levels pointed to a narrower gap. So a place that symmetry doesn't fix is usually taken from those bands, and is only rough.", "The change that spin–orbit coupling makes to the gap is from HSE06 made self-consistent with it.", "Coordinates of k are in the reciprocal axes of the conventional cell."], "values": {"band_gap_eV": 4.09, "gap_type": "indirect", "valence_top_at": "A", "conduction_bottom_at": "Γ", "least_direct_gap_eV": 4.44, "least_direct_gap_at": "near k = (0.05, 0, 0.12)", "band_gap_with_spin_orbit_eV": 4.03, "least_direct_gap_with_spin_orbit_eV": 4.36}, "structure": {"cell": {"a": 6.38, "c": 7.819}, "sites": [["Cs", "1a", 0, 0, 0], ["Cs", "2d", "1/3", "2/3", 0.3355], ["Hg", "1b", 0, 0, 0.5], ["Cd", "2d", "1/3", "2/3", 0.8386], ["F", "3e", 0.5, 0, 0], ["F", "6i", 0.1698, 0.8302, 0.6714]], "relaxed_in": "r²SCAN", "starting_structure": "a calculated one from the Alexandria database"}, "ground_state": {"method": "r²SCAN", "program": "dft", "energy_above_hull_meV_per_atom": 0, "band_gap_eV": 2.82, "band_gap_with_spin_orbit_eV": 2.76, "magnetic_order": "none"}, "notes_on_the_results": {"on_the_method": {"known_error": "In our tests on ten ionic halides to which it gave 4 to 6 eV, HSE06 was 1.1 to 2.6 eV narrower than the measured band gap."}}, "run_times": {"this_property": ["HSE06 single point with band energies, 2 runs (15 atoms): 11 s (18 k-points, bands at 1 k-point) and 26 s (36 k-points, bands at 3 k-points) on 16 vCPUs (AMD EPYC).", "HSE06+SOC single point with band energies (15 atoms, 18 k-points, bands at 1 k-point): 57 s on 16 vCPUs (AMD EPYC).", "Together these used 25 vCPU-minutes."]}}